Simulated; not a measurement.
{"formula": "CaV2O6", "space_group": "C2/m", "property": "orbital make-up of the electronic states", "method": {"name": "r²SCAN, with Löwdin's projections of the states", "program": "our DFT code", "known_error": "In our tests on 61 crystals, our DFT code and VASP agreed within 0.05 eV on a centre and 1 point on a share nine times in ten, but another choice of orbitals often changes a share by 10 to 60% of itself, and typically moves a centre by 0.1 eV, or by 0.3 for an early metal's d and 0.7 for a metal's p."}, "notes": ["Our DFT code projects the states on free atoms' orbitals, made orthogonal by Löwdin's method, and our own script averages over energy, so counts and shares are approximate.", "A shell's centre is the mean energy of the middle 80% of its filled states, over all its element's atoms, and its marks are the means around their 10% and 90% points. Its count includes its share of the bonds, so a formally empty shell has one too.", "What a shell has below the lowest energy that is counted, as in the 2s bands of N, O and F, is left out, so its count can be short.", "Energies are from the valence-band top, and states are counted down to −12 eV. A shell may have gaps between its marks, so its centre is a mean and needn't be a level. Weight in a distant band can pull a mark far out, and the centre too.", "The shares of the highest filled and the lowest empty state are means over any states that are degenerate with them. Those within 0.3 eV can differ, since a flatter band nearby can outweigh that state.", "The rest of the states lies in shells that aren't named, such as most elements' outer s, or in no orbital, as between the atoms. Most metals' empty p shells aren't projected on, so their neighbours' counts and shares take in part of that weight.", "The empty d shell of Ca is projected on for the shares, and not for the counts.", "The d shell of Ca is wide enough to take in part of the neighbours' states, so its weight in the filled states can be too high.", "The remaining notes are on the crystal's structure and ground state.", "A crystal with this formula and space group has been made, but this one began from another, predicted structure, and needn't have the same arrangement of atoms.", "In our tests on thirteen oxides of pentavalent V, the gap in r²SCAN was from 13% narrower than the measured one to 30% wider, and more often wider."], "values": {"filled_shells": {"V 3d": {"electrons_per_atom": 2.9, "centre_eV": -3.16, "lower_mark_eV": -4.5, "upper_mark_eV": -1.6}, "O 2p": {"electrons_per_atom": 4.8, "centre_eV": -2.11, "lower_mark_eV": -4.1, "upper_mark_eV": -0.4}}, "shares_within_0.3_eV_of_the_valence_band_top_percent": {"O 2p": 96, "V 3d": 2, "Ca 3d": 1, "the rest": 1}, "shares_within_0.3_eV_of_the_conduction_band_bottom_percent": {"V 3d": 76, "O 2p": 18, "Ca 3d": 2, "the rest": 4}, "shares_of_the_highest_filled_state_percent": {"O 2p": 98, "V 3d": 1, "the rest": 1}, "shares_of_the_lowest_empty_state_percent": {"V 3d": 75, "O 2p": 21, "Ca 3d": 4}}, "structure": {"cell": {"a": 9.358, "b": 3.579, "c": 7.126, "beta": 111.8}, "sites": [["Ca", "2a", 0, 0, 0], ["V", "4i", 0.1883, 0, 0.6384], ["O", "4i", 0.0308, 0, 0.6928], ["O", "4i", 0.3026, 0, 0.4349], ["O", "4i", 0.3318, 0, 0.8645]], "relaxed_in": "r²SCAN", "starting_structure": "a calculated one from the Alexandria database"}, "ground_state": {"method": "r²SCAN", "program": "our DFT code", "energy_above_hull_meV_per_atom": 7, "magnetic_order": "none"}, "notes_on_the_results": {"notes": ["The remaining notes are on the crystal's structure and ground state.", "The crystal lies 7 meV per atom above another structure of this formula, one from the Materials Project in space group C2/m too but 14% larger in volume."]}, "run_times": {"this_property": ["Our DFT code, r²SCAN single point with density of states, 2 runs (9 atoms, 256 k-points, 2,601-point k-mesh for the density of states): 20 s each on 16 vCPUs (AMD EPYC).", "Of these, the runs added for the analysis of the shells (methods run: r²SCAN) used 5.3 vCPU-minutes.", "Of these, the runs added for the analysis of the band edges (methods run: r²SCAN) used 5.3 vCPU-minutes.", "A calculation may also rest on runs that weren't added for it."]}}